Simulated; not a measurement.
{"formula": "TlCrSnBr6", "space_group": "P312", "property": "Bader charges", "method": {"name": "r²SCAN+U+rVV10 (U = 1 eV on Cr), with Bader's analysis of the density", "program": "our DFT code", "known_error": "In our tests on over 100 crystals, our DFT code's and VASP's mean charges of an element differed by 0.01 e in the median, and by about 0.3 e at most, in perchlorates, where our DFT code's match a calculation with all the electrons."}, "notes": ["A Bader charge is not an oxidation state: in a salt it's usually smaller, and in an alloy it also counts how the atoms share the space.", "Our own script averages the atoms' charges, and gives any maximum of the density on a bond between two like atoms of a non-metal or metalloid to those atoms.", "The values leave out spin–orbit coupling.", "The remaining notes are on the crystal's structure and ground state.", "In our tests on five chlorides and bromides, the gap in r²SCAN with a U was up to 1.5 eV too narrow.", "r²SCAN+U+rVV10 can choose the wrong magnetic order, or give one to a crystal that really has none."], "values": {"mean_charges_e": {"Tl": 0.73, "Cr": 1.5, "Sn": 1.21, "Br": -0.57}, "mean_basin_volumes_Å3": {"Tl": 32.8, "Cr": 10.3, "Sn": 23.9, "Br": 37.7}}, "structure": {"cell": {"a": 7.205, "c": 6.705}, "sites": [["Tl", "1a", 0, 0, 0], ["Cr", "1d", "1/3", "2/3", 0.5], ["Sn", "1f", "2/3", "1/3", 0.5], ["Br", "6l", 0.0453, 0.3888, 0.2767]], "relaxed_in": "r²SCAN+U+rVV10 (U = 1 eV on Cr)", "starting_structure": "a calculated one from the Alexandria database"}, "ground_state": {"method": "r²SCAN+U+rVV10", "program": "our DFT code", "energy_above_hull_meV_per_atom": 74, "magnetic_order": "antiferromagnetic"}, "notes_on_the_results": {"notes": ["The basins leave out 3% of the cell, where the density is under 0.001 electrons per bohr³."]}, "run_times": {"this_property": ["Our DFT code, r²SCAN+U+rVV10 single point with Bader charges (18 atoms, 96 k-points, spin-polarised): 51 s on 16 vCPUs (AMD EPYC)."]}}